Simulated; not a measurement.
{"formula": "Na2CaUSe4", "space_group": "P2/m", "property": "orbital make-up of the electronic states", "method": {"name": "r²SCAN+rVV10, with Löwdin's projections of the states", "program": "our DFT code", "known_error": "In our tests on 61 crystals, our DFT code and VASP agreed within 0.05 eV on a centre and 1 point on a share nine times in ten, but another choice of orbitals often changes a share by 10 to 60% of itself, and typically moves a centre by 0.1 eV, or by 0.3 for an early metal's d and 0.7 for a metal's p."}, "notes": ["Our DFT code projects the states on free atoms' orbitals, made orthogonal by Löwdin's method, and our own script averages over energy, so counts and shares are approximate.", "A shell's centre is the mean energy of the middle 80% of its filled states, over all its element's atoms, and its marks are the means around their 10% and 90% points. Its count includes its share of the bonds, so a formally empty shell has one too.", "Energies are from the valence-band top, and states are counted down to −12 eV, or −17 for U 6d and Se 4p. A shell may have gaps between its marks, so its centre is a mean and needn't be a level. Weight in a distant band can pull a mark far out, and the centre too.", "In reality the 5f states of U are much changed by spin–orbit coupling and by correlation, which are left out, so their figures are only a rough guide.", "The shares of the highest filled and the lowest empty state are means over any states that are degenerate with them. Those within 0.3 eV can differ, since a flatter band nearby can outweigh that state.", "The rest of the states lies in shells that aren't named, such as most elements' outer s, or in no orbital, as between the atoms. Most metals' empty p shells aren't projected on, so their neighbours' counts and shares take in part of that weight.", "The empty d shell of Ca is projected on for the shares, and not for the counts.", "The d shells of Ca and U are wide enough to take in part of the neighbours' states, so their weight in the filled states can be too high.", "These states are calculated without spin–orbit coupling, which would split Se 4p.", "The remaining notes are on the crystal's structure and ground state.", "A partly filled 5f shell has several states in r²SCAN, and a calculation can end in one that is up to 0.1 eV per atom above the lowest, with another gap and another ranking of the magnetic orders.", "The ground state's moments on uranium are the spins alone, without the orbital moments that spin–orbit coupling brings. The real moments on uranium, and their order, may be quite different, or they may vanish.", "r²SCAN puts the filled 5f levels of uranium too high and the empty ones too low, so the real gap may be much wider than r²SCAN's.", "r²SCAN+rVV10 can choose the wrong magnetic order, or give one to a crystal that really has none."], "caution": "The crystal's structure or ground state is in some doubt; see the notes after the results.", "values": {"filled_shells": {"U 6d": {"electrons_per_atom": 2.4, "centre_eV": null, "lower_mark_eV": null, "upper_mark_eV": -2.2}, "U 5f": {"electrons_per_atom": 2.9, "centre_eV": -0.9, "lower_mark_eV": -2.3, "upper_mark_eV": -0.2}, "Se 4p": {"electrons_per_atom": 4.9, "centre_eV": -2.48, "lower_mark_eV": -3.7, "upper_mark_eV": -1.6}}, "shares_within_0.3_eV_of_the_valence_band_top_percent": {"U 5f": 82, "Se 4p": 13, "U 6d": 3, "Ca 3d": 1, "the rest": 1}, "shares_within_0.3_eV_of_the_conduction_band_bottom_percent": {"U 5f": 78, "Se 4p": 14, "Ca 3d": 4, "U 6d": 1, "the rest": 3}, "shares_of_the_highest_filled_state_percent": {"U 5f": 80, "Se 4p": 19, "the rest": 1}, "shares_of_the_lowest_empty_state_percent": {"U 5f": 83, "Se 4p": 9, "Ca 3d": 6, "the rest": 3}}, "structure": {"cell": {"a": 7.202, "b": 4.208, "c": 7.219, "beta": 109.15}, "sites": [["Na", "1a", 0, 0, 0], ["Na", "1e", 0.5, 0.5, 0], ["Ca", "1f", 0, 0.5, 0.5], ["U", "1g", 0.5, 0, 0.5], ["Se", "2m", 0.2575, 0, 0.7328], ["Se", "2n", 0.2621, 0.5, 0.2646]], "relaxed_in": "r²SCAN+rVV10", "starting_structure": "a calculated one from the Alexandria database"}, "ground_state": {"method": "r²SCAN+rVV10", "program": "our DFT code", "energy_above_hull_meV_per_atom": 11, "magnetic_order": "antiferromagnetic", "kind_of_order_is_decided_in_this_method": false}, "notes_on_the_results": {"notes": ["Part of U 6d lies far down, among the s bands, which pull its lower mark down to −12.6 eV, and can pull its centre too, which comes out at −4.30 eV, so neither is given as a value.", "The remaining notes are on the crystal's structure and ground state.", "The magnetic order is undecided, since the lowest states are too close to rank with confidence."]}, "run_times": {"this_property": ["Our DFT code, r²SCAN+rVV10 single point with density of states, 4 runs (16 atoms, 416-point k-mesh for the density of states, spin-polarised): from 2.2 min (84 k-points) to 14 min (180 k-points) on 16 vCPUs (Intel Xeon), summing to 31 min.", "Of these, the runs added for the analysis of the shells (methods run: r²SCAN+rVV10) used 3.8 vCPU-hours.", "Of these, the runs added for the analysis of the band edges (methods run: r²SCAN+rVV10) used 4.5 vCPU-hours.", "A calculation may also rest on runs that weren't added for it."]}}